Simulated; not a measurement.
{"formula": "Fe3Pd8", "space_group": "C2/m", "property": "magnetic moments under pressure", "method": {"name": "r²SCAN, from cells of slightly less and more volume with the shape and atoms relaxed, at 0 K", "program": "dft", "known_error": "In our tests of r²SCAN on three strongly magnetic metals, the net moment's fall with pressure was within 12% of the measured one in two of them, but three times too small in YFe₂, and in 29 crystals whose d ln m/d ln V was 1 or more, another meta-GGA found no magnetic order in half, and typically differed by a factor of two in the rest."}, "notes": ["The remaining notes are on the crystal's structure and ground state.", "r²SCAN puts the magnetic metals Cr, Fe and Co too low in energy beside many of their compounds, so one that has been made can seem unstable, most of all where that element is among its competing phases.", "r²SCAN can give a metal moments that are too large, or that the real one lacks, and can choose the wrong order."], "values": {"log_moment_slope_with_log_volume": 0.15, "hydrostatic_bulk_modulus_GPa": 183}, "structure": {"cell": {"a": 8.65, "b": 3.795, "c": 9.992, "beta": 105.92}, "sites": [["Fe", "2a", 0, 0, 0], ["Fe", "4i", 0.0946, 0, 0.6388], ["Pd", "4i", 0.1837, 0, 0.2747], ["Pd", "4i", 0.2769, 0, 0.9103], ["Pd", "4i", 0.3691, 0, 0.5455], ["Pd", "4i", 0.4538, 0, 0.1829]], "relaxed_in": "r²SCAN", "starting_structure": "a calculated one from the Alexandria database"}, "ground_state": {"method": "r²SCAN", "program": "dft", "energy_above_hull_meV_per_atom": 7, "magnetic_order": "ferromagnetic"}, "notes_on_the_results": {"notes": ["With 2% less and more volume (steps of 0.02 in ln V), and the shape and atoms relaxed, in the same magnetic order, the pressure changes by +3.85 and −3.46 GPa, which is a bulk modulus of 183 GPa. Each 1% of volume changes a by 0.34%, b by 0.29% and c by 0.38%, and the angles too.", "The integral of the spin density's size, which is 1.23 μB per atom, changes by −0.31% when squeezed and by +0.29% when stretched, so d ln m/d ln V is 0.15. The net moment changes by −0.032 and +0.031 μB per formula unit."]}, "run_times": {"this_property": ["r²SCAN relaxation in a fixed cell, 9 runs (11 atoms, 540 k-points, spin-polarised): from 36 s (2 steps) to 61 s (4 steps) on 16 vCPUs (AMD EPYC), summing to 7.3 min."]}}